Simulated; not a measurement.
{"property": "capture of carriers at a defect's level", "host": "Hf₀.₅Zr₀.₅O₂ in hafnia's polar orthorhombic form, with Hf and Zr in alternate (001) planes", "formula": "HfZrO4", "space_group": "Pc", "defect": "Zn on a site of Hf", "symbol": "Zn_Hf", "level": "(-1/-2)", "series": ["Capture at the levels of Zn_Hf in Hf₀.₅Zr₀.₅O₂ in hafnia's polar orthorhombic form, with Hf and Zr in alternate (001) planes", "Capture at the (-1/-2) level of Zn_Hf in Hf₀.₅Zr₀.₅O₂ in hafnia's polar orthorhombic form, with Hf and Zr in alternate (001) planes, alone and with a neighbouring defect", "Capture at the (-1/-2) level of defects on a site of Hf in Hf₀.₅Zr₀.₅O₂ in hafnia's polar orthorhombic form, with Hf and Zr in alternate (001) planes", "Capture at the (-1/-2) level of Zn on a cation's site, in several hosts"], "method": "Every value is calculated by DFT, and not measured, in our plane-wave PAW DFT code. Each is under its method's name: the screened hybrid HSE06; DD-r²SCAN, which is r²SCAN with a share of 1/ε∞ = 0.205 of unscreened exact exchange; the middle-range hybrid HISS; or plain r²SCAN, whose gap is too narrow. The cell has 144 sites, on r²SCAN's lattice, with one mean-value k-point and smooth cutoffs centred on 510 eV (HSE06 and HISS) and 540 eV (DD-r²SCAN and r²SCAN). Each charge's start came from a search of many sites, shapes and spins in r²SCAN and HSE06. HSE06 relaxed those starts. To find two states that a downhill path joins, one charge's structure is then given the other charge and relaxed. Each method relaxed both states at those spins, and followed each along the line through the minima, with closed shells kept unpolarised. Lower electronic states were searched for at both minima's structures, and not at the other points. The points take a looser SCF tolerance than the default, which moved a test's energy by under 0.2 meV. Where the carrier leaves its orbital on the defect, the difference of the two curves is extended as a straight line. Levels have Kumagai and Oba's correction (Phys. Rev. B 89, 195205), and count from that method's own band edges. The ions beyond the cell are added, as a second vibration that a point charge displaces, to the relaxation energies, Huang–Rhys factors, light, barriers and cross-sections. Cross-sections follow Alkauskas, Yan and Van de Walle (Phys. Rev. B 90, 075202), on each method's anharmonic curves. All take HSE06's electron–phonon coupling with the bands within 26 meV of the edge, uncorrected for the cell's charge, and a point charge's Sommerfeld factor at HSE06's harmonic mean mass. That analysis is by our own code. There is no spin–orbit coupling, dispersion term, vibrational entropy or narrowing of the gap by vibrations.", "lab_check": {"result": "This kind missed most of the marks that were set before it was compared with measurements. Only its levels passed. The figures are HSE06's, mostly for Si, Ge and GaN, and no gate oxide or silicon nitride was checked.", "levels": "Passed in HSE06 and DD-r²SCAN, and missed in the other two. 55 of 57 were found, and missed by 0.13 eV on average (10% of the gap), and by up to 0.67. DD-r²SCAN's missed by 0.13, HISS's by 0.18 and r²SCAN's by 0.28. Differences within a host missed by 0.14 eV, which is 90% of their mean size, though those over 0.2 eV had the right sign in 93% of pairs. The only three in oxides (Ga₂O₃ and ZnO) were all about 0.4 eV too shallow (34 to 71% of their depth). HSE06's gaps of GaN and AlN are 8% too narrow, and the other hybrids' 5 to 16% too wide. Oxides' gaps may be further off.", "relaxation_energies": "Missed. 20 were too large by 0.17 eV on average (53% of the measured mean), as an offset and not a factor, and the other hybrids' were larger still. In GaN about 0.07 eV of that comes from how the measured ones are defined. Changes within a host were good to 28%, and those over 0.1 eV had the right sign in 96% of pairs. Ten phonon energies were 37% too low, largely as they leave out the ions beyond the cell.", "light": "Missed. All 16 energies were too low, by 0.45 eV on average (17%; DD-r²SCAN's missed by 12% and HISS's by 11%) and by up to 1.3 in ZnO, though changes over 0.2 eV within a host all had the right sign. Ten widths in GaN were within 11% on average, but their order was unreliable.", "cross_sections": "Missed badly. 30 of 44 got a value. The 16 that release under three times their relaxation energy were off by a median factor of 10, and by up to 10⁵. The other 14 were off by a median factor of about 6,000, and by up to 10¹⁰ or more, nearly all too low, as were all 7 at attractive centres.", "barriers": "Missed. The cross-sections' own had a value for only 11, which missed by 0.02 eV on average, or as much as their size. Of the 16 classical barriers on the curves, 8 were under 0.1 eV, and the rest were 0.12 to 2.3 eV. So a high barrier or a small cross-section here doesn't show that the real capture is slow."}, "known_error": "A random sample, of 69 levels of 25 defects, was repeated in HSE06 in a cell about twice as large, at one k-point. In gaps over 2 eV the levels moved by 0.3% of the gap on average, the relaxation energies by 1.5% of their mean and the barriers by 5% of theirs. In narrower gaps those were 1.3%, 7% and 27%, the last mostly in a few cases. Cross-sections typically moved under twofold, but at worst by over 10⁵ (in Ge). By the later, fuller set of those repeats, about one in nine distances between the minima, and one in seven Huang–Rhys factors, moved by 10% or more. Searching 26 crossings in all coordinates changed their barriers by about 20% of their mean, and lowered 5 by over 0.1 eV. In a small cell, VASP's HSE06 repeated 172 sums of the two relaxation energies to 0.3% of their mean in the wider gaps, and to 0.5% in the narrower. In one more it ended in another electronic state, and was 55% higher. A barrier that rests on an extended curve is rough. Searching 47 defects again, with three times the random moves, found a state that was over 0.1 eV lower at 5 of their 154 stable charges (3%), all in oxides.", "definitions": "Q is the mass-weighted distance along the straight line from the higher charge's minimum (x = 0) to the lower's (x = 1). A charge's relaxation energy is its energy at the other's structure above its own minimum. Its phonon energy is from the cell's curvature along Q about that minimum, and its Huang–Rhys factor counts the phonons in its relaxation. A barrier on the curves is the least classical energy at which the two states meet, with the carrier at its band's edge. Tunnelling or a crossing off the line can make a real activation energy far lower, and a repulsive centre's field adds to it. Marcus's is (released − λ)²/4λ, for the mean relaxation energy λ, where the two are within twofold. A capture is inverted if it releases more than the final charge's relaxation energy. Light's energies are vertical ones, between the level and that band's edge. They're given where they lie in the gap and both charges keep the carrier on the defect, and don't show that it glows. A width is at half height, for a Gaussian. It takes one vibration along the line for all those in the cell, and so is narrower than they would give wherever soft and stiff ones both take part. A cross-section is for direct capture by many phonons alone, into one final structure, and is the coefficient over √(3kT/m), with the density-of-states mass. It leaves out capture through excited or hydrogen-like states, other vibrations, Auger capture and light, so a real one can be far larger. The carrier is taken to be in its band, though many oxides trap holes by themselves. A host's atom between the sites, with an empty site beside it, has sometimes just swung aside by about 1 Å, with its bonds whole. A small v is a vacancy.", "notes_with_values_in_HSE06_unless_they_name_another_method": ["In this host HSE06 traps a hole with no defect, about 0.35 eV from its band's edge. So a defect binds one only by as much as its level is deeper than that.", "Some of these results are doubtful; see the notes after them."], "band_gap_eV": {"HSE06": 5.62, "DD-r²SCAN": 6.33, "HISS": 6.49, "r²SCAN": 4.47}, "level_above_valence_band_eV": {"HSE06": 1.03, "DD-r²SCAN": 1.47, "HISS": 1.6, "r²SCAN": 0.37}, "distance_between_the_minima_u½Å": {"HSE06": 3.03, "DD-r²SCAN": 3.12, "HISS": 3.29, "r²SCAN": 2.3}, "longest_move_of_an_atom_Å": {"HSE06": 0.21, "DD-r²SCAN": 0.22, "HISS": 0.25, "r²SCAN": 0.15}, "part_of_each_relaxation_energy_from_ions_beyond_the_cell_eV": 0.29, "states": [{"charge": -1, "net_spin_μB": 1, "structure_in_HSE06": "One Zn lies on a 7-fold site of Hf, with 7 O at 2.08 to 2.61 Å.", "relaxation_is_a_rough_one_from_an_extended_curve_in": "r²SCAN", "relaxation_energy_eV": {"HSE06": 1.03, "DD-r²SCAN": 1.19, "HISS": 1.47, "r²SCAN": 0.7}, "phonon_energy_meV": {"HSE06": 29, "DD-r²SCAN": 30, "HISS": 30, "r²SCAN": 27}, "Huang_Rhys_factor": {"HSE06": 29.0, "DD-r²SCAN": 34.0, "HISS": 43.0, "r²SCAN": 19.0}}, {"charge": -2, "net_spin_μB": 0, "structure_in_HSE06": "One Zn lies on a 7-fold site of Hf, with 6 O at 2.01 to 2.45 Å.", "relaxation_energy_eV": {"HSE06": 1.39, "DD-r²SCAN": 1.45, "HISS": 1.55, "r²SCAN": 1.06}, "phonon_energy_meV": {"HSE06": 34, "DD-r²SCAN": 34, "HISS": 34, "r²SCAN": 37}, "Huang_Rhys_factor": {"HSE06": 36.0, "DD-r²SCAN": 38.0, "HISS": 41.0, "r²SCAN": 24.0}}], "electron_capture": {"reaction": "Zn_Hf(-1) + e⁻ → Zn_Hf(-2)", "centre": "repulsive", "energy_released_eV": {"HSE06": 4.59, "DD-r²SCAN": 4.86, "HISS": 4.89, "r²SCAN": 4.09}, "Marcus's_barrier_eV": {"HSE06": 2.36, "DD-r²SCAN": 2.38, "HISS": 1.9, "r²SCAN": "over 2.5"}, "emitted_light_eV": {"HSE06": 3.2, "DD-r²SCAN": 3.41, "HISS": 3.35, "r²SCAN": 3.04}, "its_width_at_0_K_eV": {"HSE06": 0.56, "DD-r²SCAN": 0.57, "HISS": 0.58, "r²SCAN": 0.55}, "absorbed_light_that_frees_the_carrier_eV": {"DD-r²SCAN": 6.05, "HISS": 6.36}, "doubts_on_the_cross_section": "In HSE06 the capture releases over three times its relaxation energy, where one vibration gives far too little, and other routes usually take over.", "direct_multiphonon_cross_section_at_300_K_cm²": {"HSE06": "under 1e-24", "DD-r²SCAN": "under 1e-24", "HISS": "under 1e-24", "r²SCAN": "under 1e-24"}, "in_HSE06": {"coupling_eV_per_u½Å": 0.014, "coupling_taken_at": "Zn_Hf(-1)", "Sommerfeld_factor_at_300_K": 0.015}}, "hole_capture": {"reaction": "Zn_Hf(-2) + h⁺ → Zn_Hf(-1)", "centre": "attractive", "energy_released_eV": {"HSE06": 1.03, "DD-r²SCAN": 1.47, "HISS": 1.6, "r²SCAN": 0.37}, "barrier_rests_on_an_extended_curve_in": "HSE06, DD-r²SCAN, HISS and r²SCAN", "barrier_on_the_curves_eV": {"HSE06": 0.0, "DD-r²SCAN": 0.0, "HISS": 0.0, "r²SCAN": 0.04}, "Marcus's_barrier_eV": {"HSE06": 0.01, "DD-r²SCAN": 0.0, "HISS": 0.0, "r²SCAN": 0.07}, "emitted_light_eV": {"DD-r²SCAN": 0.28, "HISS": 0.13}, "absorbed_light_that_frees_the_carrier_eV": {"HSE06": 2.42, "DD-r²SCAN": 2.92, "HISS": 3.15, "r²SCAN": 1.43}, "doubts_on_the_cross_section": "A value over 1.7e-14 cm² passes what s-wave scattering allows at 300 K, so it only shows that the capture is very fast.", "direct_multiphonon_cross_section_at_300_K_cm²": {"HSE06": 7.5e-13, "DD-r²SCAN": 8.1e-13, "HISS": 9.1e-13, "r²SCAN": 1.5e-13}, "its_range_among_the_hybrids_in_decades": 0.1, "in_HSE06": {"coupling_eV_per_u½Å": 0.041, "coupling_taken_at": "Zn_Hf(-1)", "Sommerfeld_factor_at_300_K": 18.0, "coefficient_at_300_K_cm³_per_s": 5.6e-06, "cross_section_cm²": {"150 K": 1.7e-12, "450 K": 4.5e-13}, "its_activation_energy_near_300_K_eV": -0.03}}, "agreement_between_methods": {"the_level_lies": {"in the gap's lower half": "HSE06, DD-r²SCAN, HISS and r²SCAN"}, "the_lower_barrier_on_the_curves_is": {"the hole's": "HSE06, DD-r²SCAN, HISS and r²SCAN"}, "the_electron's_capture_is": {"inverted": "HSE06, DD-r²SCAN, HISS and r²SCAN"}, "the_hole's_capture_is": {"not inverted": "HSE06 and r²SCAN", "inverted": "DD-r²SCAN and HISS"}, "range_of_λ_among_the_hybrids_as_percent_of_its_mean": 22}, "atoms_in_HSE06": {"orbital_that_takes_the_carrier": "By Löwdin's projections at x = 0.5 and one k-point, which can make like atoms differ, it has 68% on O1 (mostly p) and 8% on O8 (mostly p), and 3% on the half of the atoms that is furthest from the defect.", "bonds_and_near_distances_that_change_most_Å_from_-1_to_-2": ["Zr1–O1 2.279 → 2.061", "O6–Zn1 2.263 → 2.454", "O1–Hf1 2.267 → 2.077", "O5–Zn1 2.171 → 2.336", "O10–Zr1 2.218 → 2.366", "O8–Hf2 2.219 → 2.132"], "columns": "atom | place at x = 0, in Å from the defect's middle | move to x = 1, in Å | moments at x = 0 and 1, in μB | Bader charges likewise", "nearest_atoms": ["Zn1 | 0.00 0.00 0.00 | -0.10 0.18 -0.02 | 0.01 0.00 | 1.43 1.42", "O1 | -1.01 1.58 -0.91 | -0.02 0.14 -0.01 | 0.80 0.00 | -0.83 -1.34", "O2 | -1.50 -0.99 1.07 | -0.01 0.02 -0.01 | 0.00 0.00 | -1.35 -1.35", "O3 | 0.44 1.03 1.79 | 0.00 0.01 0.01 | 0.01 0.00 | -1.33 -1.33", "O4 | 1.61 1.08 -0.94 | 0.03 -0.01 -0.01 | 0.04 0.00 | -1.33 -1.35", "O5 | 1.19 -1.40 1.16 | -0.01 0.01 -0.02 | 0.00 0.00 | -1.36 -1.36", "O6 | 1.01 -1.42 -1.45 | 0.02 -0.02 -0.03 | 0.00 0.00 | -1.37 -1.37", "O7 | -1.80 -1.10 -1.54 | -0.01 -0.01 0.00 | 0.01 0.00 | -1.34 -1.34", "O8 | -3.55 1.04 -0.90 | -0.10 -0.02 0.01 | 0.07 0.00 | -1.35 -1.38", "Zr1 | -0.41 2.73 -2.78 | -0.04 -0.07 0.13 | 0.00 0.00 | 2.73 2.73", "Hf1 | -2.79 2.75 -0.13 | 0.08 -0.06 -0.05 | 0.00 0.00 | 2.77 2.77", "O9 | 4.28 1.70 -0.90 | 0.01 0.01 0.01 | 0.00 0.00 | -1.38 -1.38", "Hf2 | -5.37 0.01 -0.16 | -0.01 0.01 -0.01 | 0.00 0.00 | 2.77 2.77", "O10 | 1.17 3.72 -3.99 | 0.02 0.01 0.00 | 0.00 0.00 | -1.39 -1.39"]}, "curves_in_HSE06": {"columns": "x | Q in u½Å | the cell's energy in eV above its own minimum, of Zn_Hf(-1) | of Zn_Hf(-2). Brackets mark a point that the curve leaves out, as one charge's electrons are changing their state there or before it, and a dash one that wasn't obtained.", "points": ["-1.64 | -4.97 | 2.608 | 6.741", "-1.21 | -3.66 | 1.403 | 4.830", "-0.79 | -2.40 | 0.600 | 3.280", "-0.38 | -1.16 | 0.141 | 2.033", "0.00 | 0.00 | 0.000 | 1.105", "0.25 | 0.76 | 0.059 | 0.641", "0.50 | 1.51 | 0.234 | 0.294", "0.75 | 2.27 | 0.506 | 0.076", "1.00 | 3.03 | (0.743) | 0.000", "1.34 | 4.06 | (0.977) | 0.156", "1.66 | 5.04 | – | 0.620", "1.98 | 5.99 | – | 1.422", "2.29 | 6.94 | – | 2.625"]}, "host_crystal": {"primitive_cell_Å": ["0.0000 5.0511 0.0000", "-0.0077 0.0000 5.0781", "5.2654 0.0000 -0.0080"], "supercell_matrix": [[-2, 1, -1], [1, -2, -1], [-1, -2, 1]], "nearest_image_Å": 12.5, "means_over_directions_in_r²SCAN": {"optical_permittivity": 4.88, "static_permittivity": 23.6, "mean_longitudinal_optical_phonon_meV": 83}, "masses_of_one_band_and_valley_in_HSE06": {"electron": {"density_of_states": 1.8, "harmonic_mean": 1.8}, "hole": {"density_of_states": 2.5, "harmonic_mean": 1.7}}}, "notes_on_the_results": {"notes_with_values_in_HSE06_unless_they_name_another_method": ["Zn_Hf(-1) is never the lowest charge (a negative U), by at least 0.38 eV: 0 and -2 are equal at 1.41 eV from the valence band's edge.", "In HSE06 and DD-r²SCAN the carrier changes its orbital on the defect between the minima. The curves keep to one orbital, so barriers beyond that change are less sure."]}, "run_times": ["HSE06 relaxation and search for lower electronic states in our DFT code, 3 runs (144 atoms): 29 to 43 s each on one H100.", "HSE06 in our DFT code: both charges' relaxations, the points of both curves, and the searches for lower electronic states (144 atoms): 215 s on one H100.", "HSE06 relaxation of the perfect supercell, and band edges in the primitive cell, in our DFT code (144 atoms): 24 s on one H200.", "HSE06 electron–phonon couplings with the band edges in our DFT code (144 atoms): 153 s on one H100.", "DD-r²SCAN in our DFT code: both charges' relaxations, the points of both curves, and the searches for lower electronic states (144 atoms): 269 s on one H100.", "DD-r²SCAN relaxation of the perfect supercell, and band edges in the primitive cell, in our DFT code (144 atoms): 24 s on one H200.", "HISS in our DFT code: both charges' relaxations, the points of both curves, and the searches for lower electronic states (144 atoms): 285 s on one H100.", "HISS relaxation of the perfect supercell, and band edges in the primitive cell, in our DFT code (144 atoms): 34 s on one H200.", "r²SCAN in our DFT code: both charges' relaxations, the points of both curves, and the searches for lower electronic states (144 atoms): 961 s on 32 vCPUs (AMD EPYC 9755).", "r²SCAN relaxation of the perfect supercell, and band edges in the primitive cell, in our DFT code (144 atoms): 17 s on 32 vCPUs (AMD EPYC)."]}